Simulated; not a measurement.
{"formula": "TcBr3Cl", "space_group": "Cc", "property": "Bader charges", "method": {"name": "r²SCAN+rVV10, with Bader's analysis of the density", "program": "our DFT code", "known_error": "In our tests on over 100 crystals, our DFT code's and VASP's mean charges of an element differed by 0.01 e in the median, and by about 0.3 e at most, in perchlorates, where our DFT code's match a calculation with all the electrons."}, "notes": ["Sites are numbered by element in the order of the structure's list, and are given only where an element's atoms differ by 0.05 e or more.", "A Bader charge is not an oxidation state: in a salt it's usually smaller, and in an alloy it also counts how the atoms share the space.", "Our own script averages the atoms' charges, and gives any maximum of the density on a bond between two like atoms of a non-metal or metalloid to those atoms.", "The remaining notes are on the crystal's structure and ground state.", "Without a U, the gap in r²SCAN+rVV10 of a compound with moments on an open d shell can be several times too narrow.", "r²SCAN+rVV10 can choose the wrong magnetic order, or give one to a crystal that really has none."], "values": {"mean_charges_e": {"Tc": 1.44, "Br": -0.34, "Cl": -0.42}, "charges_of_unlike_sites_e": {"Br1": -0.36, "Br2": -0.3, "Br3": -0.36}, "mean_basin_volumes_Å3": {"Tc": 13.6, "Br": 31.8, "Cl": 30.5}}, "structure": {"cell": {"a": 7.279, "b": 14.551, "c": 6.308, "beta": 123.35}, "sites": [["Tc", "4a", 0, 0.0723, 0], ["Br", "4a", 0.2329, 0.061, 0.4792], ["Br", "4a", 0.2456, 0.1828, 1.0013], ["Br", "4a", 0.2637, 0.4404, 0.0209], ["Cl", "4a", 0.2705, 0.3222, 0.4973]], "relaxed_in": "r²SCAN+rVV10", "starting_structure": "a calculated one from the Alexandria database"}, "ground_state": {"method": "r²SCAN+rVV10", "program": "our DFT code", "energy_above_hull_meV_per_atom": 5, "magnetic_order": "antiferromagnetic"}, "run_times": {"this_property": ["Our DFT code, r²SCAN+rVV10 single point with Bader charges (20 atoms, 80 k-points, spin-polarised): 64 s on 16 vCPUs (AMD EPYC)."]}}